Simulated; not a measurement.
{"formula": "Sr3Mg2Cu2As4", "space_group": "P-3m1", "property": "point defect", "of": {"defect": "La on Sr's site", "site": ["Sr", "1a", 0, 0, 0]}, "method": {"name": "HSE06 supercell at one k-point, with the atoms held where r²SCAN left them after a search in PBEsol, and corrected for its size", "program": "VASP 6.6.1, with our DFT code for the band gap and the permittivities, and pydefect 0.10.1 for the correction"}, "notes": ["VASP then ran HSE06 on four of the defect's structures and on the perfect cell, with the atoms held. Those are the states that were stable in r²SCAN or might become so, with any other spin that lay lowest in PBEsol but that neither of the two could hold, and the hybrid hasn't tested any other charge. The valence-band top is the perfect cell's highest level, moved by r²SCAN's step from its k-point to the true top, and the gap of 1.0 eV is HSE06's by our DFT code.", "Where La has a partly filled d or f shell, its levels are less sure, since its structures and spins come from semilocal functionals, and a hybrid too can misplace such a shell.", "Each charge's spin was chosen at a k-point that splits degenerate levels, and in PBEsol unless another came close there, so a higher one may be the true one. Only the nearest neighbours are listed, so longer bonds may be left out."], "caution": "Some of these results are doubtful; see the notes after them.", "values": {"host_band_gap_eV": 1.0}, "structure": {"cell": {"a": 4.317, "c": 15.979}, "sites": [["Sr", "1a", 0, 0, 0], ["Sr", "2c", 0, 0, 0.265], ["Mg", "2d", "1/3", "2/3", 0.4405], ["Cu", "2d", "1/3", "2/3", 0.867], ["As", "2d", "1/3", "2/3", 0.1325], ["As", "2d", "1/3", "2/3", 0.6113]], "relaxed_in": "r²SCAN", "starting_structure": "a calculated one from the Alexandria database"}, "ground_state": {"method": "r²SCAN", "program": "our DFT code", "energy_above_hull_meV_per_atom": 7, "magnetic_order": "none"}, "notes_on_the_results": {"notes": ["Charges from +1 to −3 were calculated, in a supercell of 77 atoms whose images lie 11.4 Å apart. There, at one mean-value k-point, away from Γ, VASP relaxed 19 defect structures with PBEsol, and then, with r²SCAN, the best at each charge that the defect held. A relaxation stops, often at its first step in the second functional, once it is predicted to gain under 4 meV more in the first or 8 meV in the second, and that gain is counted. One that runs out of steps may have up to 50 meV left. The size correction (after Kumagai and Oba) uses a static permittivity of 15.8 to 16.1 by axis. Of two sites it is on the one that is lowest at a charge of +1, by 0.06 eV in PBEsol. Its other charges were started only there, and on another site its levels may differ.", "The study in r²SCAN has these doubts. At a charge of 0 the electron settles on La, whose empty 4f levels r²SCAN puts too low, so that charge's energy and levels aren't settled. At a charge of −1 the electron settles on La, whose empty 4f levels r²SCAN puts too low, so that charge's energy and levels aren't settled. Whether a charge more negative than 0 is stable isn't known, since that turns on an energy that this method can't give. The hybrid ran only on its structures, so a level beside a charge of 0 and −1 isn't settled here either.", "As the Fermi level rises through the gap, the defect's charge seems to go from +1 to 0, then −1. (+1/0) isn't settled, and came out 0.72 eV above the valence-band top and 0.28 eV below the conduction-band bottom. (0/−1) isn't settled, and came out 1.00 eV above the valence-band top and 0.00 eV below the conduction-band bottom.", "Counting from the valence-band top, the study from r²SCAN's energies, in the same gap, has (+1/0) at 0.66 eV; (0/−1) at 0.93 eV. Not all of that study's levels are settled.", "At a charge of +1, it has 6 As at 3.21 Å, 6 Cu at 3.23 to 3.26 Å and 8 Sr at 4.25 to 4.35 Å, where Sr had 6 Cu at 3.27 Å, 6 As at 3.27 Å and 8 Sr at 4.24 to 4.32 Å. At a charge of 0, with one unpaired electron and 37% of the atoms' spin on one La, it has 6 Cu at 3.20 to 3.26 Å, 6 As at 3.23 Å and 8 Sr at 4.25 to 4.34 Å, where Sr had 6 Cu at 3.27 Å, 6 As at 3.27 Å and 8 Sr at 4.24 to 4.32 Å. At a charge of −1, with two unpaired electrons and 38% of the atoms' spin on one La, it has 6 Cu at 3.22 to 3.24 Å, 6 As at 3.27 Å and 8 Sr at 4.25 to 4.30 Å, where Sr had 6 Cu at 3.27 Å, 6 As at 3.27 Å and 8 Sr at 4.24 to 4.32 Å.", "In r²SCAN another spin lay about as low at a charge of −1. The hybrid may not have been run with that spin, so such a charge may be more stable than it seems here.", "The remaining notes are on the crystal's structure and ground state.", "At its size, the gap in r²SCAN is typically 20 to 40% too narrow, by our tests, and can be under half the real one."], "on_the_method": {"known_error": "Twenty donors' levels were 0.13 eV from measured ones on average, but the eight deeper than 0.1 eV were 0.3 off and the worst 1.2."}}, "run_times": {"this_property": ["Our DFT code, r²SCAN single point (11 atoms, 54 k-points): 9 s on 4 vCPUs (AMD EPYC).", "Our DFT code, HSE06 single point with band energies, 2 runs (11 atoms, 98 k-points, bands at 1 k-point): 71 to 73 s each on 16 vCPUs (AMD EPYC).", "Our DFT code, r²SCAN single point with band energies (11 atoms, 98 k-points, bands at 4 k-points): 9 s on 4 vCPUs (AMD EPYC).", "Our DFT code, r²SCAN DFPT Γ-point phonons, permittivity and Born charges with their ground state (11 atoms, 98 k-points, 242-point k-mesh for the density and further k-points of its own for the field's response): 2.4 min on 16 vCPUs (AMD EPYC).", "pydefect, finite-size charge corrections, 25 runs: 2 to 3 s each on 4 vCPUs, summing to 60 s.", "Its runs, timed or not, include those on the perfect crystal, and the semilocal search for the defect's structures."]}}